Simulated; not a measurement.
{"material": "TaPd₃ on diamond(001)", "family": "contacts to diamond", "design": {"semiconductor": "diamond", "face": "(001)", "contact": "TaPd3", "termination": null}, "name": "TaPd₃ on diamond(001)", "semiconductor": "diamond", "semiconductor_face": "(001)", "contact": "TaPd3", "contact_structure": "relaxed from COD 1523443", "contact_space_group": "I4/mmm", "spin": "none, so any magnetic order is left out", "terminating_element": null, "segregated_element": null, "method": "Periodic cells of alternating semiconductor and contact, each with two interfaces and its own orientation of the contact, which takes the strain. The learned potential PET-MAD chose each cell's endings and arrangement. Our DFT code then relaxed all but the semiconductor's middle in r²SCAN (PAW, 480 eV). A barrier joins r²SCAN's Fermi level to the bulk's HSE06 band edges through the electrostatic potential in that middle, with spin–orbit coupling in the valence edge. It and the interface energy are means of the cell's two interfaces. The interface energy is against the bulk semiconductor and the strained contact, whose strain energy is the learned potential's, at the chemical potentials given, which are in the middle of any range that is left free, and against the pure element for any added atoms. That with no reservoir has each cell at the potentials that favour it least, of those that the two crystals allow. A relaxation has settled once its forces are under 0.12 eV/Å and the next step promises under 0.03 eV, or once they are under 0.35 eV/Å and two steps have gained under 0.03 eV.", "check_against_measurements": {"summary": "This method failed its comparison with measurements on such contacts. Against published hole barriers of 38 contacts on bare or terminated diamond, it was 0.62 eV off (root mean square), and 0.31 eV too high on average. The difference between two contacts or terminations was 0.66 eV off, which ties with the 0.67 eV of predicting none. Compounds and interface energies are unchecked. That comparison came before terminated faces were made to keep their order, and a rerun of most of those cases was no better. The calculated gap is 5.30 eV, against a measured 5.47 (as quoted by Baumann and Nemanich, Journal of Applied Physics 83, 2072, 1998). So these values are this method's, and aren't known to be a real contact's.", "properties": {}}, "notes": ["with one cell, the barrier is that of the arrangement found, and another search could give a different one", "every interface is clean and at 0 K; the search lets the outer 3 to 4 Å of each crystal mix, which for a reactive metal can take up most or all of the contact, as that may be only 11 Å thick", "the search is short and can miss the lowest arrangement, and the barriers have no image lowering or band bending", "the k-mesh is shifted to leave out the zone's centre, so states at a band's very edge aren't sampled; a negative barrier means that the Fermi level lies in the band, and its size is rough", "VASP supplied the band edges' small steps from the k-mesh to the true extrema, and the spin–orbit shift"], "electron_barrier_eV": 4.01, "hole_barrier_eV": 1.29, "hse06_band_gap_eV": 5.3, "interface_energy_J_per_m2": 4.33, "interface_energy_with_no_reservoir_J_per_m2": 4.66, "values_are": "means over the cells", "cells_without_a_result": 0, "barrier_standard_error_eV": 0.14, "barrier_standard_error_is": "from the 0.14 eV by which such a contact's cells usually scatter", "chemical_potentials_against_the_elements_eV": {"C": 0.0, "Ta": -0.98, "Pd": -0.33}, "cells": [{"contact_face": "(001)", "contact_strains_percent": [2.2, 2.2], "area_angstrom2": 31.7, "formula": "C90Pd20Ta8", "electron_barrier_eV": 4.01, "hole_barrier_eV": 1.29, "interface_energy_J_per_m2": 4.33, "k_mesh": [6, 6, 1], "largest_force_eV_per_angstrom": 0.239, "relaxation_settled": true, "thickest_mixed_layer_angstrom": 0.0, "contact_atoms": 28, "contact_atoms_over_3.6_angstrom_from_the_semiconductors": 20, "structure_from_the_learned_potential": {"lattice_angstrom": [[2.518, 5.035, 0.0], [-5.035, 2.518, 0.0], [-0.003, 2.539, 30.466]], "species": ["Pd", "Pd", "Pd", "Pd", "Ta", "Ta", "Pd", "Pd", "C", "C", "C", "C", "C", "C", "C", "C", "C", "C", "C", "C", "C", "C", "C", "C", "C", "C", "C", "C", "C", "C", "C", "C", "C", "C", "C", "C", "C", "C", "C", "C", "C", "C", "C", "C", "C", "C", "C", "C", "C", "C", "C", "C", "C", "C", "C", "C", "C", "C", "C", "C", "C", "C", "C", "C", "C", "C", "C", "C", "C", "C", "C", "C", "C", "C", "C", "C", "C", "C", "C", "C", "C", "C", "C", "C", "C", "C", "C", "C", "C", "C", "C", "C", "C", "C", "C", "C", "C", "C", "Pd", "Pd", "Ta", "Ta", "Pd", "Pd", "Pd", "Pd", "Pd", "Pd", "Ta", "Ta", "Pd", "Pd", "Pd", "Pd", "Pd", "Pd", "Ta", "Ta"], "cartesian_positions_angstrom": [[-1.339, 3.612, -11.014], [-2.598, 7.342, -10.948], [-3.852, 4.854, -10.825], [-0.029, 6.109, -10.736], [-3.585, 2.907, -8.888], [1.087, 4.238, -8.727], [-0.88, 2.238, -8.724], [-1.61, 5.058, -8.71], [-5.004, 2.503, -7.135], [0.042, 5.038, -7.118], [-2.58, 2.504, -7.109], [0.423, 2.53, -7.034], [-2.921, 5.048, -7.04], [0.004, 6.285, -6.279], [0.046, 1.239, -6.244], [-2.562, 3.76, -6.245], [-2.556, 6.308, -6.226], [0.055, 3.796, -6.234], [-1.252, 3.776, -5.377], [-1.25, 1.268, -5.354], [-1.268, 6.272, -5.346], [-3.772, 3.732, -5.287], [1.265, 3.83, -5.285], [-1.257, 2.52, -4.468], [-1.255, 5.034, -4.469], [1.259, 5.053, -4.436], [1.256, 2.52, -4.431], [-3.778, 2.493, -4.431], [0.0, 5.036, -3.561], [-2.518, 2.518, -3.561], [-2.518, 5.036, -3.561], [0.0, 0.0, -3.561], [0.0, 2.518, -3.561], [0.0, 6.294, -2.67], [-2.518, 3.777, -2.67], [-2.518, 6.294, -2.67], [0.0, 1.259, -2.67], [0.0, 3.777, -2.67], [1.259, 3.777, -1.78], [-1.259, 1.259, -1.78], [-1.259, 3.777, -1.78], [-1.259, 6.294, -1.78], [-3.777, 3.777, -1.78], [1.259, 5.036, -0.89], [-1.259, 2.518, -0.89], [-1.259, 5.036, -0.89], [-3.777, 2.518, -0.89], [1.259, 2.518, -0.89], [-2.518, 5.036, 0.0], [0.0, 0.0, 0.0], [0.0, 2.518, 0.0], [0.0, 5.036, 0.0], [-2.518, 2.518, 0.0], [-2.518, 6.294, 0.89], [0.0, 1.259, 0.89], [0.0, 3.777, 0.89], [-2.518, 1.259, 0.89], [-2.518, 3.777, 0.89], [-1.259, 3.777, 1.78], [-1.259, 6.294, 1.78], [-3.777, 3.777, 1.78], [1.259, 3.777, 1.78], [-1.259, 1.259, 1.78], [-1.259, 5.036, 2.67], [-3.777, 2.518, 2.67], [1.259, 2.518, 2.67], [1.259, 5.036, 2.67], [-1.259, 2.518, 2.67], [0.0, 2.518, 3.561], [0.0, 5.036, 3.561], [-2.518, 2.518, 3.561], [-2.518, 5.036, 3.561], [0.0, 0.0, 3.561], [-2.521, 3.777, 4.447], [0.007, 1.274, 4.455], [-2.526, 6.296, 4.451], [0.001, 6.288, 4.448], [0.005, 3.765, 4.455], [-1.259, 3.75, 5.332], [-3.772, 3.805, 5.329], [-1.26, 6.291, 5.327], [-1.255, 1.249, 5.36], [1.255, 3.779, 5.368], [-3.768, 2.571, 6.189], [-1.266, 4.99, 6.194], [-1.271, 2.492, 6.251], [-3.769, 5.052, 6.262], [1.254, 5.03, 6.273], [-4.997, 2.543, 7.136], [-2.552, 2.54, 7.13], [-0.048, 5.022, 7.146], [-2.475, 5.015, 7.152], [-0.004, 2.515, 7.183], [-0.41, 6.316, 7.936], [-2.098, 6.31, 7.937], [-0.062, 3.768, 8.015], [0.024, 1.268, 8.021], [-2.486, 3.765, 8.037], [-1.617, 1.294, 9.617], [1.644, 3.51, 9.635], [-3.948, 3.004, 9.632], [-1.068, 4.193, 9.79], [-0.037, 2.355, 11.643], [-1.335, 6.138, 11.734], [-2.602, 3.591, 11.851], [1.174, 4.89, 11.919], [-0.716, 4.214, 13.712], [-4.477, 3.003, 13.731], [-3.239, 5.52, 13.719], [-1.943, 1.707, 13.729], [-1.333, 6.124, 15.671], [-0.072, 2.357, 15.69], [-2.589, 3.615, 15.681], [1.186, 4.866, 15.699], [-3.233, 5.47, 17.656], [-1.958, 1.74, 17.635], [-0.719, 4.263, 17.652], [-4.46, 2.962, 17.642]]}, "structure_relaxed_in_r2scan": {"lattice_angstrom": [[2.518, 5.035, 0.0], [-5.035, 2.518, 0.0], [-0.012, 2.486, 30.392]], "species": ["Pd", "Pd", "Pd", "Pd", "Ta", "Ta", "Pd", "Pd", "C", "C", "C", "C", "C", "C", "C", "C", "C", "C", "C", "C", "C", "C", "C", "C", "C", "C", "C", "C", "C", "C", "C", "C", "C", "C", "C", "C", "C", "C", "C", "C", "C", "C", "C", "C", "C", "C", "C", "C", "C", "C", "C", "C", "C", "C", "C", "C", "C", "C", "C", "C", "C", "C", "C", "C", "C", "C", "C", "C", "C", "C", "C", "C", "C", "C", "C", "C", "C", "C", "C", "C", "C", "C", "C", "C", "C", "C", "C", "C", "C", "C", "C", "C", "C", "C", "C", "C", "C", "C", "Pd", "Pd", "Ta", "Ta", "Pd", "Pd", "Pd", "Pd", "Pd", "Pd", "Ta", "Ta", "Pd", "Pd", "Pd", "Pd", "Pd", "Pd", "Ta", "Ta"], "cartesian_positions_angstrom": [[-1.262, 3.722, -11.009], [-2.532, 7.478, -10.913], [-3.786, 4.97, -10.923], [0.008, 6.235, -10.669], [-3.583, 3.098, -8.855], [1.045, 4.328, -8.822], [-0.806, 2.329, -8.734], [-1.711, 5.15, -8.738], [-5.037, 2.517, -7.118], [0.082, 5.042, -7.122], [-2.601, 2.516, -7.119], [0.434, 2.526, -7.038], [-2.954, 5.039, -7.042], [0.001, 6.296, -6.294], [0.04, 1.25, -6.241], [-2.573, 3.76, -6.243], [-2.56, 6.307, -6.235], [0.046, 3.797, -6.241], [-1.263, 3.775, -5.385], [-1.25, 1.281, -5.363], [-1.268, 6.27, -5.362], [-3.783, 3.735, -5.294], [1.258, 3.82, -5.294], [-1.262, 2.524, -4.471], [-1.257, 5.026, -4.471], [1.263, 5.057, -4.442], [1.259, 2.52, -4.435], [-3.78, 2.496, -4.443], [0.0, 5.036, -3.561], [-2.518, 2.518, -3.561], [-2.518, 5.036, -3.561], [0.0, 0.0, -3.561], [0.0, 2.518, -3.561], [0.0, 6.294, -2.67], [-2.518, 3.777, -2.67], [-2.518, 6.294, -2.67], [0.0, 1.259, -2.67], [0.0, 3.777, -2.67], [1.259, 3.777, -1.78], [-1.259, 1.259, -1.78], [-1.259, 3.777, -1.78], [-1.259, 6.294, -1.78], [-3.777, 3.777, -1.78], [1.259, 5.036, -0.89], [-1.259, 2.518, -0.89], [-1.259, 5.036, -0.89], [-3.777, 2.518, -0.89], [1.259, 2.518, -0.89], [-2.518, 5.036, 0.0], [0.0, 0.0, 0.0], [0.0, 2.518, 0.0], [0.0, 5.036, 0.0], [-2.518, 2.518, 0.0], [-2.518, 6.294, 0.89], [0.0, 1.259, 0.89], [0.0, 3.777, 0.89], [-2.518, 1.259, 0.89], [-2.518, 3.777, 0.89], [-1.259, 3.777, 1.78], [-1.259, 6.294, 1.78], [-3.777, 3.777, 1.78], [1.259, 3.777, 1.78], [-1.259, 1.259, 1.78], [-1.259, 5.036, 2.67], [-3.777, 2.518, 2.67], [1.259, 2.518, 2.67], [1.259, 5.036, 2.67], [-1.259, 2.518, 2.67], [0.0, 2.518, 3.561], [0.0, 5.036, 3.561], [-2.518, 2.518, 3.561], [-2.518, 5.036, 3.561], [0.0, 0.0, 3.561], [-2.511, 3.777, 4.439], [-0.003, 1.266, 4.453], [-2.524, 6.298, 4.452], [-0.004, 6.29, 4.453], [0.005, 3.77, 4.453], [-1.259, 3.748, 5.331], [-3.769, 3.797, 5.325], [-1.265, 6.297, 5.327], [-1.261, 1.246, 5.359], [1.257, 3.779, 5.368], [-3.771, 2.562, 6.183], [-1.265, 4.99, 6.18], [-1.267, 2.487, 6.25], [-3.766, 5.051, 6.254], [1.254, 5.034, 6.277], [-4.987, 2.531, 7.126], [-2.556, 2.525, 7.126], [-0.057, 5.012, 7.133], [-2.476, 5.022, 7.13], [0.002, 2.514, 7.185], [-0.437, 6.293, 7.931], [-2.083, 6.299, 7.928], [-0.082, 3.769, 8.009], [0.083, 1.257, 8.009], [-2.519, 3.771, 8.007], [-1.714, 1.354, 9.628], [1.706, 3.567, 9.621], [-3.997, 3.042, 9.704], [-1.07, 4.326, 9.751], [0.003, 2.43, 11.558], [-1.282, 6.198, 11.81], [-2.544, 3.668, 11.803], [1.243, 4.955, 11.897], [-0.656, 4.252, 13.698], [-4.416, 3.11, 13.705], [-3.185, 5.599, 13.678], [-1.888, 1.762, 13.678], [-1.278, 6.199, 15.621], [-0.018, 2.424, 15.653], [-2.536, 3.683, 15.627], [1.24, 4.94, 15.66], [-3.174, 5.51, 17.582], [-1.899, 1.852, 17.575], [-0.669, 4.337, 17.601], [-4.405, 3.021, 17.602]]}}], "notes_on_the_results": {"notes": ["the search could add or remove atoms at the chemical potentials given, as if from a reservoir, and the interface energy includes what that gained; had the two crystals been their only source, with pure elements left over, the same cells would give 4.66 J/m², or less if those elements reacted in turn"]}, "run_times": ["structure search with the learned potential PET-MAD (118 atoms): 1,015 s on 16 vCPUs (AMD EPYC).", "r²SCAN relaxation in our DFT code (118 atoms): 153 s on 16 vCPUs (AMD EPYC).", "r²SCAN single point in our DFT code (118 atoms): 410 s on 16 vCPUs (AMD EPYC)."]}